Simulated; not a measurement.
{"formula": "La7In3N2", "space_group": "Cmmm", "property": "optical response and colour of a metal", "method": {"name": "r²SCAN", "program": "dft", "known_error": "In our tests on 21 metals, its reflectance near 633 nm missed the measured one by 4 percentage points in the median, but by 19 to 28 in copper, TiN and AuAl₂, and in an earlier test by 38 in VN."}, "notes": ["The spectrum is that of independent particles, without local fields or spin–orbit coupling. The free electrons' damping isn't calculated, but taken as 0.1 eV. The transitions between bands are smeared by 0.1 eV, and their lifetimes, which would smooth peaks and dips, are left out.", "A reflectance is a flat surface's at normal incidence, and the colour is that of its mirror reflection in daylight. They and ε are means over polarisations. The film is free-standing and has that mean ε, and the sunlight is AM1.5G. The sphere is far smaller than the wavelength, and a value for a range is a mean over photon energy.", "r²SCAN misplaces the f levels of La, so the transitions from or to them are unreliable.", "The lowest plasmon is taken as the first energy at which ε₁ rises through zero with an ε₂ under 2, or under 5 if that zero is sharp. The strongest peak of energy loss can lie far higher. Over 8 eV ε₁ often grazes zero, so the plasmon can be many eV wide, and another zero could have counted. Its energy hasn't been tested against measurement."], "structure": {"cell": {"a": 5.161, "b": 25.24, "c": 5.09}, "sites": [["La", "2a", 0, 0, 0], ["La", "4i", 0, 0.201, 0], ["La", "4i", 0, 0.3977, 0], ["La", "4j", 0, 0.0982, 0.5], ["In", "2c", 0.5, 0, 0.5], ["In", "4j", 0, 0.3004, 0.5], ["N", "4i", 0, 0.103, 0]], "relaxed_in": "r²SCAN", "starting_structure": "a calculated one from the Alexandria database"}, "values": {"unscreened_plasma_energy_of_free_electrons_eV": 2.76, "least_unscreened_plasma_energy_over_polarisations_eV": 2.25, "polarisation_of_plasmon_and_onset": "along a", "lowest_plasmon_eV": 11.18, "interband_onset_eV": null, "reflectance_percent": {"450 nm": 47, "550 nm": 56, "633 nm": 59, "650 nm": 59}, "permittivity_at_633_nm": {"ε1": -5.5, "ε2": 19}, "interband_ε2": {"0.5 eV": 28, "0.75 eV": 32, "1 eV": 26, "1.25 eV": 31, "1.5 eV": 30, "2 eV": 18, "3 eV": 8.8, "5 eV": 7.6}, "plasmonic_quality_−ε1/ε2_at_633_nm": 0.29, "colour_CIELAB": {"L*": 79, "a*": 1, "b*": 8, "C*": 8}, "sunlight_absorbed_by_an_opaque_piece_percent": 44, "daylight_through_a_10_nm_film_percent": 30, "width_of_hyperbolic_range_eV": 0.0, "absorption_of_a_small_sphere_in_water_um2_per_um3": {"400 to 700 nm": 22, "700 to 1350 nm": 4.6}, "mean_interband_ε2_from_800_to_2500_nm": 30}, "ground_state": {"method": "r²SCAN", "program": "dft", "energy_above_hull_meV_per_atom": 39, "magnetic_order": "none"}, "notes_on_the_results": {"notes": ["The free electrons' plasma energy is 2.76 eV (3.2 along a, 2.2 along b and 2.8 along c). The plasmon is given for light polarised along a, where the crystal conducts best. That polarisation's ε₁ first rises through zero at 0.57 eV, but with an ε₂ of 35 that is too damped to count as a plasmon. The lowest zero that is sharp, or has little loss, is the plasmon at 11.18 eV.", "Up to 8 eV, the mean ε₂ of the transitions between bands has local peaks of 34 at 1.4 eV and 8.4 at 4.8 eV. For light polarised along a, the ε₂ of the transitions between bands is already over 1 at 0.3 eV, the lowest energy that is looked at, so no onset is given. A clear window, in which it stays under 1 just above the plasmon, is looked for only where the plasmon lies under 5 eV.", "At 633 nm, depending on the polarisation, it reflects 59% along a, 61% along b and 57% along c, a contrast of 4 points.", "The absorption of a small sphere of it in water has no strong, clear peak between 0.5 and 5 eV, but rises to 64 μm² per μm³ by 5 eV. The sphere's plasmon needs ε₁ near −3.5 and a small ε₂.", "From 4.73 eV to 5.03 eV, ε₁ is negative for one polarisation and positive for another, and that is the widest of several such stretches. But to count as hyperbolic it has to be larger in size than ε₂ in both, and no such range is 0.05 eV wide. Within that stretch it comes nearest at 4.75 eV, where ε is −0.30 + 8.2i along a, 0.21 + 7.4i along b and −0.08 + 9.6i along c."]}, "run_times": {"this_property": ["r²SCAN single point with independent-particle optics (12 atoms, 196 k-points, 241 bands, k·p interpolation between the k-points): 4.7 min on 4 vCPUs (AMD EPYC)."]}}